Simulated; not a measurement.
{"formula": "Mg2Pt", "space_group": "I4/mcm", "property": "phonon spectrum", "method": {"name": "harmonic phonons by finite displacements in r²SCAN", "program": "The DFT code for the forces and phonopy 4.13 for the interpolation, with our own scripts for the force constants and sums", "known_error": "In our tests on crystals that r²SCAN makes metals without moments, the entropy at 298 K was typically 2% from the measured one and at worst 13% too low (13 crystals), the highest optical frequency at Γ, without any longitudinal shift, typically 4% and at worst 14% (14), and the zone's boundary wasn't tested."}, "notes": ["The force constants are from frozen waves at 4 distinct wavevectors, on a superlattice that is at least 10 Å across.", "The electrons are smeared by 0.15 eV, which weakens any anomaly that comes from the Fermi surface.", "The sums over the modes are given whether or not the crystal survives to each temperature, and leave out anharmonicity, thermal expansion and the electrons' part.", "The k-points can move a metal's low modes far: in our tests a denser mesh raised one by half in one metal, and made a large imaginary one real in another.", "An instability that the Fermi surface causes between the calculated wavevectors could be missed, as could a weak one to a uniform strain.", "The Debye temperature is that of a Debye spectrum with the same mean frequency, and can lie far from the usual one, which rests on the sound waves.", "The dispersion's lines are in the reciprocal axes of the conventional cell, and run from Γ up to the wave that doubles the primitive cell. A point with * is interpolated, which is least sure for the lowest branches, and can make a real mode imaginary.", "Wavevectors q are in the reciprocal axes of the conventional cell.", "The values leave out spin–orbit coupling."], "values": {"has_imaginary_modes": false, "highest_frequency_cm-1": 347, "optical_frequencies_at_gamma_cm-1": [87, 104, 104, 150, 150, 172, 175, 181, 231, 258, 258, 262, 294, 294, 305], "frequencies_at_zone_boundary_cm-1": {"q = (1/2, 1/2, 0)": [34, 54, 101, 102, 106, 121, 142, 166, 172, 178, 188, 203, 262, 274, 285, 289, 291, 310], "q = (1/2, 0, 1/2)": [77, 77, 83, 83, 109, 109, 149, 149, 182, 182, 234, 234, 235, 235, 278, 278, 305, 305], "q = (0, 0, 1)": [80, 99, 99, 99, 99, 133, 159, 159, 170, 170, 177, 204, 267, 268, 293, 294, 294, 347]}, "dispersion_cm-1": {"(ζ, 0, 0)": {"ζ = 0": [0, 0, 0, 87, 104, 104, 150, 150, 172, 175, 181, 231, 258, 258, 262, 294, 294, 305], "ζ = 1/4*": [27, 35, 49, 98, 104, 105, 150, 151, 176, 176, 179, 223, 260, 262, 268, 291, 301, 302], "ζ = 1/2*": [52, 67, 80, 102, 105, 117, 155, 156, 174, 176, 185, 203, 264, 274, 280, 283, 298, 318], "ζ = 3/4*": [72, 90, 94, 100, 102, 127, 159, 165, 171, 172, 179, 198, 266, 272, 287, 290, 295, 338], "ζ = 1": [80, 99, 99, 99, 99, 133, 159, 159, 170, 170, 177, 204, 267, 268, 293, 294, 294, 347]}, "(ζ, ζ, 0)": {"ζ = 0": [0, 0, 0, 87, 104, 104, 150, 150, 172, 175, 181, 231, 258, 258, 262, 294, 294, 305], "ζ = 1/8*": [10, 19, 43, 93, 104, 105, 149, 151, 174, 176, 180, 227, 259, 261, 265, 293, 297, 303], "ζ = 1/4*": [21, 36, 76, 104, 105, 106, 145, 156, 176, 178, 179, 218, 260, 266, 272, 291, 300, 303], "ζ = 3/8*": [30, 49, 95, 102, 106, 117, 143, 163, 173, 178, 185, 208, 262, 272, 279, 290, 295, 308], "ζ = 1/2": [34, 54, 101, 102, 106, 121, 142, 166, 172, 178, 188, 203, 262, 274, 285, 289, 291, 310]}, "(0, 0, ζ)": {"ζ = 0": [0, 0, 0, 87, 104, 104, 150, 150, 172, 175, 181, 231, 258, 258, 262, 294, 294, 305], "ζ = 1/4*": [30, 30, 66, 93, 101, 101, 149, 149, 166, 185, 205, 233, 250, 250, 261, 292, 292, 309], "ζ = 1/2*": [60, 60, 97, 97, 98, 109, 146, 146, 168, 200, 227, 227, 242, 245, 262, 291, 291, 322], "ζ = 3/4*": [87, 87, 89, 97, 97, 128, 148, 148, 174, 196, 196, 204, 259, 265, 280, 292, 292, 339], "ζ = 1": [80, 99, 99, 99, 99, 133, 159, 159, 170, 170, 177, 204, 267, 268, 293, 294, 294, 347]}}, "density_of_states": {"bin_width_cm-1": 20, "percent_of_modes": [0, 1, 3, 6, 13, 9, 1, 11, 7, 8, 4, 5, 6, 9, 11, 5, 1, 0]}, "mean_frequency_cm-1": 183, "mean_frequency_by_element_cm-1": {"Mg": 225, "Pt": 99}, "debye_temperature_of_the_mean_frequency_K": 351, "widest_gap_cm-1": 9, "branch_groups": [{"branches": 6, "range_cm-1": [0, 133], "kinetic_energy_percent": {"Pt": 90}}, {"branches": 12, "range_cm-1": [142, 347], "kinetic_energy_percent": {"Mg": 95}}], "zero_point_energy_meV_per_atom": 34.0, "vibrational_free_energy_meV_per_atom": {"50 K": 33, "100 K": 30, "200 K": 12, "298 K": -16, "600 K": -146, "1000 K": -377}, "vibrational_entropy_J_per_K_mol_atoms": {"50 K": 3.3, "100 K": 10.6, "200 K": 23.3, "298 K": 32.2, "600 K": 48.9, "1000 K": 61.5}, "isochoric_heat_capacity_J_per_K_mol_atoms": {"50 K": 6.6, "100 K": 14.7, "200 K": 21.2, "298 K": 23.1, "600 K": 24.5, "1000 K": 24.8}, "isochoric_specific_heat_at_298_K_J_per_g_K": 0.285, "mean_on_site_force_constant_N_per_m": {"Mg": 78, "Pt": 136}, "rms_displacement_along_one_axis_at_298_K_Å": {"Mg": 0.103, "Pt": 0.082}, "rms_displacement_along_one_axis_at_0_K_Å": {"Mg": 0.059, "Pt": 0.032}, "rms_displacement_by_axis_at_298_K_Å": {"Mg": {"c": 0.1, "perpendicular to c": 0.104}, "Pt": {"c": 0.076, "perpendicular to c": 0.085}}}, "structure": {"cell": {"a": 6.314, "c": 5.643}, "sites": [["Mg", "8h", 0.1829, 0.6829, 0], ["Pt", "4a", 0, 0, 0.25]], "relaxed_in": "r²SCAN", "starting_structure": "a calculated one from the Materials Project"}, "ground_state": {"method": "r²SCAN", "program": "dft", "energy_above_hull_meV_per_atom": 0, "magnetic_order": "none"}, "notes_on_the_results": {"notes": ["The zone's boundary is listed only where a wave doubles the cell. The softest mode there has 91% of its kinetic energy on Pt, and moves the atoms mostly perpendicular to c. Pt moves furthest."]}, "run_times": {"this_property": ["r²SCAN single point, 9 runs: from 24 s (6 atoms, 768 k-points) to 3.4 min (12 atoms, 384 k-points) on 4 vCPUs, summing to 12 min.", "r²SCAN single point, 6 runs: from 18 s (6 atoms, 768 k-points) to 38 s (12 atoms, 384 k-points) on 16 vCPUs, summing to 2.8 min.", "phonopy, phonon spectrum and thermal properties from given force constants (6 atoms): 1 s on 4 vCPUs (Intel Xeon).", "phonopy, phonon density of states from given force constants (6 atoms): 1 s on 4 vCPUs (Intel Xeon).", "phonopy, phonon dispersion from given force constants (6 atoms): 1 s on 4 vCPUs (Intel Xeon).", "Together these used 93 vCPU-minutes."]}}